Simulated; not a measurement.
{"formula": "Ba3V2O8", "space_group": "R-3m", "property": "orbital make-up of the electronic states", "method": {"name": "r²SCAN, with Löwdin's projections of the states", "program": "our DFT code", "known_error": "In our tests on 61 crystals, our DFT code and VASP agreed within 0.05 eV on a centre and 1 point on a share nine times in ten, but another choice of orbitals often changes a share by 10 to 60% of itself, and typically moves a centre by 0.1 eV, or by 0.3 for an early metal's d and 0.7 for a metal's p."}, "notes": ["Our DFT code projects the states on free atoms' orbitals, made orthogonal by Löwdin's method, and our own script averages over energy, so counts and shares are approximate.", "A shell's centre is the mean energy of the middle 80% of its filled states, over all its element's atoms, and its marks are the means around their 10% and 90% points. Its count includes its share of the bonds, so a formally empty shell has one too.", "What a shell has below the lowest energy that is counted, as in the 2s bands of N, O and F, is left out, so its count can be short.", "Energies are from the valence-band top, and states are counted down to −12 eV, or −17 for Ba 5p. A shell may have gaps between its marks, so its centre is a mean and needn't be a level. Weight in a distant band can pull a mark far out, and the centre too.", "The shares of the highest filled and the lowest empty state are means over any states that are degenerate with them. Those within 0.3 eV can differ, since a flatter band nearby can outweigh that state.", "The rest of the states lies in shells that aren't named, such as most elements' outer s, or in no orbital, as between the atoms. Most metals' empty p shells aren't projected on, so their neighbours' counts and shares take in part of that weight.", "The empty d shell of Ba is projected on for the shares, and not for the counts.", "The d shell of Ba is wide enough to take in part of the neighbours' states, so its weight in the filled states can be too high.", "These states are calculated without spin–orbit coupling, which would split Ba 5p.", "The remaining notes are on the crystal's structure and ground state.", "In our tests on thirteen oxides of pentavalent V, the gap in r²SCAN was from 13% narrower than the measured one to 30% wider, and more often wider."], "structure": {"cell": {"a": 5.79, "c": 21.345}, "sites": [["Ba", "3a", 0, 0, 0], ["Ba", "6c", 0, 0, 0.2051], ["V", "6c", 0, 0, 0.4072], ["O", "6c", 0, 0, 0.3277], ["O", "18h", 0.161, 0.839, 0.5657]], "relaxed_in": "r²SCAN", "starting_structure": "a measured one from the Crystallography Open Database"}, "values": {"filled_shells": {"Ba 5p": {"electrons_per_atom": 5.9, "centre_eV": -10.06, "lower_mark_eV": -10.5, "upper_mark_eV": -9.2}, "V 3d": {"electrons_per_atom": 3.0, "centre_eV": -2.58, "lower_mark_eV": -3.1, "upper_mark_eV": -2.1}, "O 2p": {"electrons_per_atom": 5.0, "centre_eV": -1.55, "lower_mark_eV": -2.9, "upper_mark_eV": -0.3}}, "shares_within_0.3_eV_of_the_valence_band_top_percent": {"O 2p": 96, "Ba 5d": 2, "the rest": 2}, "shares_within_0.3_eV_of_the_conduction_band_bottom_percent": {"V 3d": 68, "O 2p": 22, "Ba 5d": 6, "the rest": 4}, "shares_of_the_highest_filled_state_percent": {"O 2p": 98, "the rest": 1}, "shares_of_the_lowest_empty_state_percent": {"V 3d": 68, "O 2p": 16, "Ba 5d": 11, "the rest": 5}}, "ground_state": {"method": "r²SCAN", "program": "our DFT code", "energy_above_hull_meV_per_atom": 0, "magnetic_order": "none"}, "notes_on_the_results": {"notes": ["The highest energy at which Ba 5p holds most of the states is −9.73 eV, and the next band begins 6.50 eV above that."]}, "run_times": {"this_property": ["Our DFT code, r²SCAN single point with density of states, 2 runs (13 atoms, 5×5×5 k-mesh, 12×12×12 k-mesh for the density of states): 10 to 25 s each on 16 vCPUs (AMD EPYC).", "Of these, the runs added for the analysis of the shells used 6.7 vCPU-minutes.", "Of these, the runs added for the analysis of the band edges used 2.7 vCPU-minutes."]}}